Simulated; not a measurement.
{"formula": "Fe(N2H5)2(SO4)2", "space_group": "P-1", "property": "phonon spectrum", "method": {"name": "harmonic phonons by finite displacements in r²SCAN+U+rVV10", "program": "The DFT code for the forces and phonopy 4.13 for the dynamical matrices, with our own scripts for the force constants, their interpolation and the sums", "known_error": "In our tests of r²SCAN on magnetic insulators, mostly with a U, the highest optical frequency at Γ, without any longitudinal shift, was typically 1% from the measured one and at worst 35% (17 crystals), and the entropy, which lacks the spins' part, up to 22% too low (4). Those tests had phonopy's usual interpolation, and not this one, which hasn't been tested against measurement. It's least sure for the softest sound waves, which it can make too stiff or too soft, and so for the displacements, above all in layers, chains or molecules."}, "notes": ["The force constants are from frozen waves at 8 distinct wavevectors, on a superlattice that is at least 10 Å across.", "The LO–TO splitting is from Born charges and ε∞ found by perturbation theory with PBEsol+U, on the crystal as relaxed in PBEsol+U, with a U of 3.5 eV on Fe, so the longitudinal modes and the highest frequency are less sure than the rest.", "The optical frequencies at Γ are without the shift of the longitudinal modes.", "The sums over the modes are given whether or not the crystal survives to each temperature, and leave out anharmonicity, thermal expansion and the spins' part.", "An instability between the calculated wavevectors could be missed, as could a weak one to a uniform strain.", "The Debye temperature is that of a Debye spectrum with the same mean frequency, and can lie far from the usual one, which rests on the sound waves.", "Wavevectors q are in the reciprocal axes of the conventional cell.", "The remaining notes are on the crystal's structure and ground state.", "In our tests on oxides, the gap in r²SCAN with a U missed measured ones by 0.5 eV on average, and was about as often too wide as too narrow.", "r²SCAN+U+rVV10 can choose the wrong magnetic order, or give one to a crystal that really has none."], "caution": "Some of these results are doubtful; see the notes after them.", "values": {"has_imaginary_modes": false, "highest_frequency_cm-1": 3469, "optical_frequencies_at_gamma_cm-1": [70, 95, 106, 118, 128, 136, 152, 163, 171, 187, 206, 209, 218, 220, 234, 237, 241, 255, 285, 306, 367, 386, 391, 399, 439, 458, 459, 476, 567, 569, 592, 600, 611, 615, 635, 636, 986, 986, 1013, 1014, 1038, 1059, 1072, 1075, 1090, 1113, 1121, 1163, 1180, 1189, 1340, 1346, 1455, 1458, 1532, 1538, 1611, 1619, 1659, 1661, 1677, 1678, 3067, 3088, 3186, 3191, 3332, 3332, 3414, 3417, 3453, 3456], "highest_longitudinal_frequency_at_gamma_cm-1": 3469, "frequencies_at_zone_boundary_cm-1": {"q = (0, 0, 1/2)": [35, 46, 67, 94, 103, 104, 126, 129, 144, 151, 163, 165, 188, 199, 207, 221, 235, 238, 241, 242, 252, 299, 303, 368, 385, 401, 409, 445, 447, 466, 471, 555, 575, 599, 600, 612, 618, 634, 643, 986, 987, 1014, 1017, 1040, 1057, 1071, 1079, 1126, 1129, 1145, 1166, 1182, 1191, 1341, 1349, 1452, 1460, 1534, 1536, 1609, 1621, 1655, 1662, 1677, 1685, 3068, 3121, 3186, 3191, 3332, 3333, 3416, 3417, 3453, 3464], "q = (0, 1/2, 0)": [55, 70, 74, 78, 94, 110, 115, 130, 145, 156, 160, 164, 188, 195, 212, 216, 226, 241, 242, 246, 267, 285, 310, 360, 388, 390, 405, 445, 445, 460, 474, 575, 588, 597, 600, 611, 611, 635, 638, 986, 987, 1012, 1017, 1049, 1049, 1082, 1089, 1118, 1130, 1160, 1163, 1171, 1192, 1338, 1351, 1454, 1460, 1537, 1541, 1615, 1616, 1654, 1670, 1672, 1674, 3068, 3083, 3188, 3204, 3334, 3338, 3419, 3419, 3454, 3456], "q = (0, 1/2, 1/2)": [67, 79, 83, 97, 113, 114, 120, 137, 140, 148, 156, 166, 182, 185, 206, 224, 228, 232, 245, 253, 256, 293, 312, 370, 389, 394, 397, 442, 445, 462, 473, 567, 586, 590, 599, 610, 616, 626, 648, 986, 987, 1016, 1016, 1049, 1049, 1084, 1096, 1110, 1121, 1159, 1162, 1183, 1198, 1337, 1349, 1456, 1458, 1535, 1541, 1608, 1618, 1657, 1665, 1669, 1676, 3072, 3089, 3190, 3199, 3333, 3339, 3418, 3419, 3455, 3456], "q = (1/2, 1/2, 0)": [71, 85, 89, 96, 102, 121, 127, 135, 140, 145, 157, 172, 192, 205, 210, 212, 235, 236, 249, 254, 260, 284, 312, 368, 390, 391, 411, 439, 444, 469, 482, 560, 565, 592, 602, 614, 622, 629, 643, 982, 984, 1014, 1017, 1058, 1076, 1098, 1098, 1102, 1105, 1146, 1161, 1180, 1186, 1337, 1349, 1451, 1452, 1535, 1547, 1611, 1616, 1653, 1671, 1676, 1684, 3074, 3076, 3191, 3200, 3336, 3339, 3415, 3416, 3454, 3455], "q = (1/2, 0, 1/2)": [77, 84, 112, 117, 119, 123, 138, 141, 145, 154, 158, 170, 179, 197, 212, 226, 227, 232, 251, 252, 258, 286, 318, 359, 392, 392, 409, 441, 442, 466, 472, 563, 588, 592, 601, 616, 619, 628, 635, 982, 985, 1015, 1016, 1073, 1082, 1084, 1087, 1101, 1114, 1137, 1163, 1175, 1188, 1338, 1345, 1448, 1454, 1533, 1533, 1607, 1613, 1660, 1666, 1679, 1679, 3075, 3080, 3194, 3206, 3339, 3341, 3413, 3416, 3453, 3457], "q = (1/2, 0, 0)": [78, 90, 107, 110, 115, 124, 127, 137, 149, 152, 165, 173, 185, 191, 211, 218, 236, 242, 248, 251, 254, 281, 308, 363, 388, 390, 402, 443, 445, 464, 474, 569, 574, 589, 605, 616, 618, 626, 638, 982, 984, 1012, 1018, 1074, 1076, 1084, 1094, 1101, 1120, 1139, 1168, 1176, 1178, 1338, 1348, 1450, 1451, 1532, 1534, 1610, 1613, 1661, 1665, 1677, 1679, 3073, 3077, 3192, 3209, 3339, 3341, 3414, 3415, 3453, 3457], "q = (1/2, 1/2, 1/2)": [80, 88, 91, 99, 120, 121, 130, 130, 140, 144, 152, 164, 181, 204, 216, 228, 233, 235, 246, 254, 262, 273, 324, 371, 383, 402, 409, 439, 440, 475, 476, 556, 572, 588, 603, 614, 621, 636, 639, 982, 984, 1012, 1020, 1064, 1071, 1085, 1104, 1112, 1113, 1124, 1164, 1179, 1193, 1337, 1347, 1450, 1452, 1539, 1544, 1610, 1612, 1656, 1668, 1674, 1685, 3076, 3077, 3191, 3200, 3337, 3338, 3415, 3416, 3454, 3454]}, "dispersion_cm-1": {"(ζ, 0, 0)": {"ζ = 0": [0, 0, 0, 70, 95, 106, 118, 128, 137, 152, 166, 171, 187, 208, 209, 218, 230, 234, 238, 241, 285, 295, 316, 367, 386, 391, 399, 439, 458, 459, 479, 567, 581, 592, 600, 611, 619, 635, 638, 986, 986, 1013, 1018, 1038, 1068, 1075, 1090, 1113, 1120, 1153, 1163, 1180, 1189, 1340, 1346, 1455, 1458, 1532, 1538, 1611, 1619, 1660, 1661, 1677, 1678, 3067, 3088, 3186, 3212, 3332, 3343, 3414, 3417, 3453, 3458], "ζ = 1/4*": [46, 62, 88, 98, 110, 114, 124, 129, 141, 157, 160, 172, 185, 204, 207, 218, 223, 237, 239, 248, 282, 287, 310, 365, 386, 392, 400, 441, 453, 462, 476, 571, 574, 591, 601, 616, 619, 630, 638, 984, 986, 1013, 1018, 1054, 1076, 1078, 1090, 1106, 1121, 1150, 1165, 1174, 1186, 1339, 1347, 1452, 1454, 1531, 1537, 1610, 1616, 1661, 1664, 1675, 1680, 3069, 3084, 3189, 3210, 3335, 3342, 3413, 3416, 3453, 3458], "ζ = 1/2": [78, 90, 107, 110, 115, 124, 127, 137, 149, 152, 165, 173, 185, 191, 211, 218, 236, 242, 248, 251, 254, 281, 308, 363, 388, 390, 402, 443, 445, 464, 474, 569, 574, 589, 605, 616, 618, 626, 638, 982, 984, 1012, 1018, 1074, 1076, 1084, 1094, 1101, 1120, 1139, 1168, 1176, 1178, 1338, 1348, 1450, 1451, 1532, 1534, 1610, 1613, 1661, 1665, 1677, 1679, 3073, 3077, 3192, 3209, 3339, 3341, 3414, 3415, 3453, 3457]}, "(0, ζ, 0)": {"ζ = 0": [0, 0, 0, 70, 95, 106, 118, 128, 138, 151, 171, 175, 187, 207, 209, 218, 224, 234, 241, 249, 285, 288, 312, 367, 386, 391, 399, 439, 458, 459, 477, 567, 574, 600, 606, 611, 615, 635, 639, 986, 986, 1013, 1016, 1038, 1064, 1075, 1089, 1113, 1114, 1163, 1164, 1180, 1189, 1340, 1346, 1457, 1458, 1538, 1542, 1611, 1619, 1659, 1661, 1677, 1683, 3067, 3088, 3186, 3213, 3332, 3341, 3417, 3427, 3453, 3463], "ζ = 1/4*": [33, 51, 68, 73, 91, 100, 120, 130, 140, 159, 168, 172, 178, 197, 212, 222, 224, 236, 244, 247, 279, 286, 308, 364, 387, 391, 401, 441, 453, 461, 474, 570, 581, 598, 606, 611, 613, 634, 639, 986, 987, 1013, 1015, 1042, 1055, 1084, 1097, 1102, 1127, 1159, 1166, 1175, 1192, 1339, 1349, 1455, 1459, 1538, 1541, 1613, 1618, 1656, 1666, 1676, 1678, 3067, 3086, 3187, 3209, 3333, 3340, 3417, 3424, 3453, 3460], "ζ = 1/2": [55, 70, 74, 78, 94, 110, 115, 130, 145, 156, 160, 164, 188, 195, 212, 216, 226, 241, 242, 246, 267, 285, 310, 360, 388, 390, 405, 445, 445, 460, 474, 575, 588, 597, 600, 611, 611, 635, 638, 986, 987, 1012, 1017, 1049, 1049, 1082, 1089, 1118, 1130, 1160, 1163, 1171, 1192, 1338, 1351, 1454, 1460, 1537, 1541, 1615, 1616, 1654, 1670, 1672, 1674, 3068, 3083, 3188, 3204, 3334, 3338, 3419, 3419, 3454, 3456]}, "(0, 0, ζ)": {"ζ = 0": [0, 0, 0, 70, 95, 106, 118, 128, 136, 155, 166, 171, 187, 209, 210, 220, 234, 237, 238, 241, 256, 285, 335, 367, 391, 394, 407, 439, 458, 459, 476, 567, 569, 596, 600, 611, 617, 635, 642, 986, 986, 1013, 1017, 1038, 1063, 1072, 1075, 1113, 1120, 1161, 1163, 1180, 1193, 1340, 1348, 1455, 1458, 1534, 1538, 1611, 1619, 1659, 1661, 1677, 1684, 3067, 3128, 3186, 3192, 3332, 3333, 3417, 3417, 3453, 3463], "ζ = 1/4*": [23, 31, 63, 77, 93, 109, 115, 131, 141, 152, 162, 172, 188, 199, 212, 226, 233, 234, 239, 241, 254, 288, 323, 368, 387, 399, 408, 441, 452, 463, 474, 559, 574, 597, 601, 612, 617, 634, 642, 986, 987, 1013, 1017, 1039, 1060, 1071, 1077, 1119, 1123, 1154, 1166, 1181, 1192, 1340, 1349, 1453, 1459, 1534, 1537, 1610, 1620, 1656, 1663, 1677, 1685, 3067, 3125, 3186, 3191, 3332, 3333, 3417, 3417, 3453, 3464], "ζ = 1/2": [35, 46, 67, 94, 103, 104, 126, 129, 144, 151, 163, 165, 188, 199, 207, 221, 235, 238, 241, 242, 252, 299, 303, 368, 385, 401, 409, 445, 447, 466, 471, 555, 575, 599, 600, 612, 618, 634, 643, 986, 987, 1014, 1017, 1040, 1057, 1071, 1079, 1126, 1129, 1145, 1166, 1182, 1191, 1341, 1349, 1452, 1460, 1534, 1536, 1609, 1621, 1655, 1662, 1677, 1685, 3068, 3121, 3186, 3191, 3332, 3333, 3416, 3417, 3453, 3464]}}, "density_of_states": {"bin_width_cm-1": 200, "percent_of_modes": [18, 16, 11, 7, 3, 16, 3, 5, 8, 0, 0, 0, 0, 0, 0, 4, 4, 5]}, "mean_frequency_cm-1": 1054, "mean_frequency_by_element_cm-1": {"Fe": 196, "N": 698, "H": 1803, "S": 676, "O": 496}, "debye_temperature_of_the_mean_frequency_K": 2021, "widest_gap_cm-1": 1378, "branch_groups": [{"branches": 23, "range_cm-1": [0, 349], "kinetic_energy_percent": {"O": 44, "N": 26, "Fe": 12}}, {"branches": 1, "range_cm-1": [358, 372], "kinetic_energy_percent": {"N": 66, "H": 28}}, {"branches": 3, "range_cm-1": [383, 411], "kinetic_energy_percent": {"H": 62, "N": 27}}, {"branches": 4, "range_cm-1": [438, 482], "kinetic_energy_percent": {"O": 94}}, {"branches": 8, "range_cm-1": [555, 648], "kinetic_energy_percent": {"O": 58, "H": 22, "S": 16}}, {"branches": 2, "range_cm-1": [981, 987], "kinetic_energy_percent": {"O": 99}}, {"branches": 2, "range_cm-1": [1012, 1022], "kinetic_energy_percent": {"N": 83, "H": 12}}, {"branches": 10, "range_cm-1": [1038, 1199], "kinetic_energy_percent": {"H": 36, "O": 32, "S": 26}}, {"branches": 2, "range_cm-1": [1337, 1351], "kinetic_energy_percent": {"H": 74, "N": 25}}, {"branches": 2, "range_cm-1": [1448, 1460], "kinetic_energy_percent": {"H": 80, "N": 20}}, {"branches": 2, "range_cm-1": [1531, 1547], "kinetic_energy_percent": {"H": 89, "N": 10}}, {"branches": 2, "range_cm-1": [1607, 1621], "kinetic_energy_percent": {"H": 96}}, {"branches": 4, "range_cm-1": [1653, 1689], "kinetic_energy_percent": {"H": 97}}, {"branches": 2, "range_cm-1": [3067, 3128], "kinetic_energy_percent": {"H": 93}}, {"branches": 2, "range_cm-1": [3186, 3230], "kinetic_energy_percent": {"H": 93}}, {"branches": 2, "range_cm-1": [3332, 3357], "kinetic_energy_percent": {"H": 94}}, {"branches": 2, "range_cm-1": [3413, 3428], "kinetic_energy_percent": {"H": 93}}, {"branches": 2, "range_cm-1": [3452, 3469], "kinetic_energy_percent": {"H": 93}}], "zero_point_energy_meV_per_atom": 195.9, "vibrational_free_energy_meV_per_atom": {"50 K": 196, "100 K": 195, "200 K": 189, "298 K": 179, "600 K": 126, "1000 K": 17}, "vibrational_entropy_J_per_K_mol_atoms": {"50 K": 0.9, "100 K": 3.2, "200 K": 7.8, "298 K": 11.8, "600 K": 21.5, "1000 K": 30.8}, "isochoric_heat_capacity_J_per_K_mol_atoms": {"50 K": 1.9, "100 K": 4.9, "200 K": 8.7, "298 K": 11.3, "600 K": 16.4, "1000 K": 19.8}, "isochoric_specific_heat_at_298_K_J_per_g_K": 0.896, "mean_on_site_force_constant_N_per_m": {"Fe": 166, "N": 896, "H": 265, "S": 1215, "O": 350}, "rms_displacement_along_one_axis_at_298_K_Å": {"Fe": 0.098, "N": 0.112, "H": 0.184, "S": 0.093, "O": 0.123}, "rms_displacement_along_one_axis_at_0_K_Å": {"Fe": 0.046, "N": 0.065, "H": 0.137, "S": 0.045, "O": 0.066}, "rms_displacement_by_axis_at_298_K_Å": {"Fe": {"a": 0.092, "b": 0.101, "c": 0.1}, "N": {"a": 0.111, "b": 0.114, "c": 0.109}, "H": {"a": 0.184, "b": 0.183, "c": 0.183}, "S": {"a": 0.086, "b": 0.095, "c": 0.098}, "O": {"a": 0.122, "b": 0.118, "c": 0.129}}}, "structure": {"cell": {"a": 5.353, "b": 5.735, "c": 7.339, "alpha": 93.1, "beta": 105.19, "gamma": 99.14}, "sites": [["Fe", "1a", 0, 0, 0], ["N", "2i", 0.0661, 0.8288, 0.2617], ["N", "2i", 0.2573, 0.6737, 0.2873], ["H", "2i", 0.1053, 0.274, 0.7304], ["H", "2i", 0.1271, 0.9434, 0.3826], ["H", "2i", 0.2064, 0.5451, 0.1752], ["H", "2i", 0.2751, 0.5969, 0.4144], ["H", "2i", 0.4351, 0.7776, 0.2903], ["S", "2i", 0.3656, 0.7455, 0.7799], ["O", "2i", 0.178, 0.7244, 0.8984], ["O", "2i", 0.3052, 0.5267, 0.6477], ["O", "2i", 0.3411, 0.9534, 0.6708], ["O", "2i", 0.3618, 0.2338, 0.095]], "relaxed_in": "r²SCAN+U+rVV10 (U = 2.5 eV on Fe)", "starting_structure": "a measured one from the Crystallography Open Database"}, "ground_state": {"method": "r²SCAN+U+rVV10", "program": "dft", "energy_above_hull_meV_per_atom": 88, "magnetic_order": "antiferromagnetic"}, "notes_on_the_results": {"notes": ["For the interpolation, each force constant, apart from the dipoles' part, which is summed by Ewald's method, is shared among its pair's periodic images, with weights that fall as the seventh power of their distance, and the shares are then adjusted to meet Born and Huang's conditions of rotational invariance and zero stress. That leaves the modes at the superlattice's own wavevectors as they were calculated.", "The zone's boundary is listed only where a wave doubles the cell. The softest mode there has 42% of its kinetic energy on O, 21% on Fe, 21% on S and 14% on N, and moves the atoms mostly along b.", "The displacements are rough, since they rest on long waves that slide layers, chains or molecules past one another.", "The forces are those of its calculated antiferromagnetic order at 0 K.", "The dispersion's lines are in the reciprocal axes of the conventional cell, and run from Γ up to the wave that doubles the primitive cell. A point with * is interpolated, which is least sure for the lowest branches, and can make a real mode imaginary, or an imaginary one real. At ζ = 0 the longitudinal modes have their shift for that direction."]}, "run_times": {"this_property": ["r²SCAN+U+rVV10 single point, 352 runs (spin-polarised): from 19 s (50 atoms, 32 k-points) to 83 s (100 atoms, 16 k-points) on 16 vCPUs, summing to 4.2 h.", "PBEsol+U single point, 2 runs (50 atoms, 24 k-points, spin-polarised): 11 to 13 s each on 16 vCPUs (AMD EPYC).", "PBEsol+U search for the lowest filling of the orbitals (50 atoms, 8 k-points, spin-polarised, light settings): 29 s on 4 vCPUs (AMD EPYC).", "PBEsol+U relaxation, 2 runs (50 atoms, spin-polarised): 38 s (96 k-points, 2 steps) and 62 s (24 k-points, 13 steps) on 16 vCPUs (AMD EPYC).", "PBEsol+U single point with band energies, 2 runs (50 atoms, 96 k-points, spin-polarised): 28 s (bands at 29 k-points) and 66 s (bands at 117 k-points) on 16 vCPUs (AMD EPYC).", "PBEsol+U DFPT permittivity and Born charges with their ground state (50 atoms, 24 k-points, further k-points of its own for the field's response, spin-polarised): 2.3 min on 16 vCPUs (AMD EPYC).", "phonopy, phonon spectrum and thermal properties from given force constants (25 atoms): 14 s on 4 vCPUs (AMD EPYC).", "phonopy, phonon spectrum and thermal properties from given force constants (25 atoms): 2.4 min on 1 vCPU (Intel Xeon).", "phonopy, phonon density of states from given force constants (25 atoms): 52 s on 1 vCPU (Intel Xeon).", "phonopy, phonon dispersion from given force constants (25 atoms): 1 s on 1 vCPU (Intel Xeon).", "Together these used 69 vCPU-hours."]}}